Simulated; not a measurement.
{"formula": "Mg3Ti3In2", "space_group": "Amm2", "property": "relaxed structure and formation energy", "method": {"name": "r²SCAN", "program": "dft", "known_error": "On alloys and other crystals with few anions or none in our tests, it missed measured formation enthalpies by 0.05 eV per atom and volumes by 1.5% on average. Its competing phases and elements may have used any of our builds. Put on one zero, their energies agreed within 0.13 meV per atom in nine of ten, but about one magnetic run in fifty ended in another state."}, "notes": ["The hull is built from a list of measured and predicted phases of these elements, in the same method. Most of those were relaxed by a learned potential and then loosely by DFT, which in a few left the potential's cell as it was.", "In our tests the cohesive energies of 22 transition metals missed by 0.4 eV per atom on average, and a compound carries its elements' errors in proportion.", "The states at the Fermi level are averaged over about 0.1 eV.", "A label such as Mg1 counts that element's sites, in the structure's order.", "The formation energy is relative to hcp Mg, ω-Ti (lower in r²SCAN than its usual form) and tetragonal In.", "Our list of phases has no other structure of this formula, so none was compared.", "r²SCAN can give a metal moments that are too large, or that the real one lacks, and can choose the wrong order."], "structure": {"cell": {"a": 4.884, "b": 6.239, "c": 10.417}, "sites": [["Mg", "2a", 0, 0, 0], ["Mg", "4e", 0.5, 0.2438, 0.445], ["Ti", "2b", 0.5, 0, 0.7063], ["Ti", "4d", 0, 0.2581, 0.7557], ["In", "2a", 0, 0, 0.5179], ["In", "2b", 0.5, 0, 0.1967]], "relaxed_in": "r²SCAN", "before_relaxation": {"source": "a calculated one from the Open Quantum Materials Database", "space_group": "Amm2", "cell": {"a": 4.77, "b": 6.145, "c": 10.701}, "sites": [["Mg", "2a", 0, 0, 0], ["Mg", "4e", 0.5, 0.2491, 0.4181], ["Ti", "2b", 0.5, 0, 0.6815], ["Ti", "4d", 0, 0.2244, 0.739], ["In", "2a", 0, 0, 0.4949], ["In", "2b", 0.5, 0, 0.1776]]}}, "values": {"formation_energy_eV_per_atom": -0.108, "energy_above_hull_meV_per_atom": 48, "cohesive_energy_eV_per_atom": 3.11, "band_gap_eV": 0.0, "states_at_fermi_level_per_eV_per_atom": 0.37, "unenhanced_sommerfeld_coefficient_mJ_per_K2_per_mol_of_atoms": 0.87, "density_g_per_cm3": 4.67, "volume_Å3_per_atom": 19.84, "magnetic_order": "ferromagnetic", "kind_of_order_is_decided_in_this_method": true, "net_moment_μB_per_formula_unit": 4.33, "dimensions_of_bonding": 3, "is_polar": true, "nearest_neighbours_Å": {"Ti–In": 2.94, "Mg–Ti": 2.96, "Mg–Mg": 2.97}, "neighbours": {"Mg1": "4 Mg at 2.97 Å, 4 Ti (2 at 3.01 and 2 at 3.06 Å) and 4 In (2 at 3.13 and 2 at 3.19 Å) [anticuboctahedron]", "Mg2": "4 Ti (1 at 2.96, 1 at 3.12 and 2 at 3.14 Å), 4 Mg (2 at 2.97, 1 at 3.04 and 1 at 3.20 Å) and 4 In (2 at 2.98, 1 at 3.00 and 1 at 3.07 Å) [anticuboctahedron]", "Ti1": "4 Mg (2 at 2.96 and 2 at 3.12 Å), 4 Ti at 2.97 Å and 4 In (2 at 3.12 and 2 at 3.13 Å) [anticuboctahedron]", "Ti2": "4 In (2 at 2.94, 1 at 2.95 and 1 at 3.12 Å), 4 Ti (2 at 2.97, 1 at 3.02 and 1 at 3.22 Å) and 4 Mg (1 at 3.01, 1 at 3.06 and 2 at 3.14 Å) [anticuboctahedron]", "In1": "6 Ti (2 at 2.95, 2 at 3.12 and 2 at 3.13 Å) and 6 Mg (4 at 2.98 and 2 at 3.13 Å) [anticuboctahedron]", "In2": "6 Ti (4 at 2.94 and 2 at 3.12 Å) and 6 Mg (2 at 3.00, 2 at 3.07 and 2 at 3.19 Å) [anticuboctahedron]"}, "lowest_mixture_of_other_formulas": [{"formula": "Ti2In", "space_group": "I4/mmm", "share_of_atoms": 0.562, "formation_energy_eV_per_atom": -0.227, "structure_is_from": "OQMD"}, {"formula": "Mg3In", "space_group": "Pm-3m", "share_of_atoms": 0.25, "formation_energy_eV_per_atom": -0.111, "structure_is_from": "the Materials Project"}, {"formula": "Mg", "share_of_atoms": 0.188}], "energy_above_that_mixture_meV_per_atom": 48}, "notes_on_the_results": {"notes": ["DFT reaches this structure both by itself and after a learned potential has taken the relaxation's first steps. No distortion of lower symmetry was looked for, except any that an order of spins or orbitals brings, so the crystal may be unstable against one."]}, "run_times": {"relaxation_and_ground_state": ["The learned potential PET-MAD, first guess at the structure, which DFT may not use (8 atoms): 18 s on 4 vCPUs (AMD EPYC).", "r²SCAN single point, 8 runs (8 atoms): from 9 s (192 k-points, light settings) to 41 s (192 k-points, spin-polarised, light settings) on 4 vCPUs (AMD EPYC), summing to 2.6 min.", "r²SCAN single point, 11 runs (spin-polarised): from 6 s (16 atoms, 96 k-points, light settings) to 27 s (16 atoms, 126 k-points, light settings) on 16 vCPUs, summing to 2.8 min.", "r²SCAN relaxation, 4 runs (spin-polarised): from 20 s (8 atoms, 96 k-points, 7 steps) to 38 s (16 atoms, 144 k-points, 7 steps) on 16 vCPUs (AMD EPYC), summing to 1.8 min.", "r²SCAN single point with band energies (8 atoms, 576 k-points, bands at 218 k-points, spin-polarised): 25 s on 16 vCPUs (AMD EPYC).", "Together these used 91 vCPU-minutes."]}}